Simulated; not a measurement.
{"formula": "BaAgF4", "space_group": "I4/mcm", "property": "band gap", "method": {"name": "HSE06, without phonons or spin–orbit coupling", "program": "dft", "known_error": "We have no test on such magnets, and in our tests on 44 magnetic insulators of 3d metals HSE06 missed the measured gap by 0.7 eV on average."}, "notes": ["Whether the gap is direct is judged in the zone of the magnetic cell, which is twice as large as the crystal's primitive cell and folds its bands.", "The remaining notes are on the crystal's structure and ground state.", "r²SCAN can choose the wrong magnetic order, or give one to a crystal that really has none."], "structure": {"cell": {"a": 6.078, "c": 11.474}, "sites": [["Ag", "4d", 0, 0.5, 0], ["Ba", "4a", 0, 0, 0.25], ["F", "16l", 0.1766, 0.6766, 0.125]], "relaxed_in": "r²SCAN", "starting_structure": "a calculated one, made by putting other elements into a structure from the Materials Project or the Crystallography Open Database and relaxing it with the learned potential PET-OMat"}, "values": {"band_gap_eV": 3.08, "gap_type": "indirect", "least_direct_gap_eV": 3.17, "sizes_of_the_largest_moments_within_atomic_spheres_μB": {"Ag": 0.62}}, "ground_state": {"method": "r²SCAN", "program": "dft", "energy_above_hull_meV_per_atom": 0, "band_gap_eV": 1.33, "magnetic_order": "antiferromagnetic"}, "run_times": {"this_property": ["HSE06 single point with band energies (24 atoms, 18 k-points, bands at 5 k-points, spin-polarised): 40 s on 16 vCPUs (AMD EPYC)."]}}